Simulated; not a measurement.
{"formula": "Mg2Pd3Pt3", "space_group": "Pmmm", "property": "Bader charges", "method": {"name": "r²SCAN, with Bader's analysis of the density", "program": "our DFT code", "known_error": "In our tests on over 100 crystals, our DFT code's and VASP's mean charges of an element differed by 0.01 e in the median, and by about 0.3 e at most, in perchlorates, where our DFT code's match a calculation with all the electrons."}, "notes": ["Sites are numbered by element in the order of the structure's list, and are given only where an element's atoms differ by 0.05 e or more.", "A Bader charge is not an oxidation state: in a salt it's usually smaller, and in an alloy it also counts how the atoms share the space.", "Our own script averages the atoms' charges, and gives any maximum of the density on a bond between two like atoms of a non-metal or metalloid to those atoms.", "Electrons between the atoms, as in an electride, count as an atom's unless the density has a maximum there.", "The values leave out spin–orbit coupling."], "structure": {"cell": {"a": 3.933, "b": 3.958, "c": 7.8}, "sites": [["Mg", "2q", 0, 0, 0.2497], ["Pd", "1b", 0.5, 0, 0], ["Pd", "1d", 0.5, 0, 0.5], ["Pd", "1e", 0, 0.5, 0], ["Pt", "1g", 0, 0.5, 0.5], ["Pt", "2t", 0.5, 0.5, 0.2493]], "relaxed_in": "r²SCAN", "starting_structure": "a calculated one from the Alexandria database"}, "values": {"mean_charges_e": {"Mg": 1.65, "Pd": -0.37, "Pt": -0.73}, "charges_of_unlike_sites_e": {"Pd1": -0.4, "Pd2": -0.28, "Pd3": -0.41, "Pt1": -0.69, "Pt2": -0.75}, "mean_basin_volumes_Å3": {"Mg": 5.1, "Pd": 17.1, "Pt": 19.9}}, "ground_state": {"method": "r²SCAN", "program": "our DFT code", "energy_above_hull_meV_per_atom": 4, "magnetic_order": "none"}, "run_times": {"this_property": ["Our DFT code, r²SCAN single point with Bader charges (8 atoms, 800 k-points): 32 s on 4 vCPUs (AMD EPYC)."]}}